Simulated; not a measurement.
{"formula": "Ag5ZnGa6", "space_group": "C2/m", "property": "orbital make-up of the electronic states", "method": {"name": "r²SCAN, with Löwdin's projections of the states", "program": "our DFT code", "known_error": "In our tests on 61 crystals, our DFT code and VASP agreed within 0.05 eV on a centre and 1 point on a share nine times in ten, but another choice of orbitals often changes a share by 10 to 60% of itself, and typically moves a centre by 0.1 eV, or by 0.3 for an early metal's d and 0.7 for a metal's p."}, "notes": ["Our DFT code projects the states on free atoms' orbitals, made orthogonal by Löwdin's method, and our own script averages over energy, so counts and shares are approximate.", "A shell's centre is the mean energy of the middle 80% of its filled states, over all its element's atoms, and its marks are the means around their 10% and 90% points. Its count includes its share of the bonds, so a formally empty shell has one too.", "In our tests against measurement (in arXiv:1505.05245 and arXiv:2007.11150), r²SCAN put the d states of Zn and Cd 1.6 to 3.2 eV too high.", "Energies are from the Fermi level, and states are counted down to −12 eV, or −17 for Zn 3d, Ga 4s and Ga 4p. A shell may have gaps between its marks, so its centre is a mean and needn't be a level. Weight in a distant band can pull a mark far out, and the centre too.", "Densities of states are of both spins, and are converged to about 5%, except beside narrow peaks and in dips. Those at the Fermi level are averaged over about 0.1 eV, so beside a steep edge they take in its tail.", "The rest of the states lies in shells that aren't named, such as most elements' outer s, or in no orbital, as between the atoms. Most metals' empty p shells aren't projected on, so their neighbours' counts and shares take in part of that weight."], "values": {"filled_shells": {"Ag 4d": {"electrons_per_atom": 9.8, "centre_eV": -5.36, "lower_mark_eV": -6.5, "upper_mark_eV": -4.0}, "Zn 3d": {"electrons_per_atom": 10.0, "centre_eV": -7.8, "lower_mark_eV": -8.0, "upper_mark_eV": -7.3}, "Ga 4s": {"electrons_per_atom": 1.3, "centre_eV": -5.99, "lower_mark_eV": -9.8, "upper_mark_eV": -1.2}, "Ga 4p": {"electrons_per_atom": 2.3, "centre_eV": -3.95, "lower_mark_eV": -8.5, "upper_mark_eV": -0.6}}, "states_at_the_fermi_level_per_eV_per_atom": 0.31, "mean_states_per_eV_per_atom_in_ranges_from_the_fermi_level": {"−1.5 to 0 eV": 0.33, "−0.3 to 0 eV": 0.32, "0 to 0.3 eV": 0.3, "0 to 1.5 eV": 0.29}, "shares_at_the_fermi_level_percent": {"Ga 4p": 56, "Ga 4s": 17, "Ag 4d": 8, "the rest": 18}, "states_at_the_fermi_level_per_eV_per_atom_of_its_element": {"Ag 4d": 0.063, "Zn 3d": 0.01, "Ga 4s": 0.11, "Ga 4p": 0.35}}, "structure": {"cell": {"a": 8.993, "b": 8.861, "c": 5.193, "beta": 101.75}, "sites": [["Ag", "2a", 0, 0, 0], ["Ag", "4g", 0, 0.3326, 0], ["Ag", "4h", 0, 0.1682, 0.5], ["Zn", "2d", 0, 0.5, 0.5], ["Ga", "4i", 0.252, 0, 0.7521], ["Ga", "8j", 0.2473, 0.3365, 0.7458]], "relaxed_in": "r²SCAN", "starting_structure": "a calculated one from the Alexandria database"}, "ground_state": {"method": "r²SCAN", "program": "our DFT code", "energy_above_hull_meV_per_atom": 75, "magnetic_order": "none"}, "notes_on_the_results": {"notes": ["Within 1.5 eV of the Fermi level the density of states, per eV and atom and averaged over about 0.1 eV, is highest (0.35) at −1.35 eV. Within 1.5 eV of the Fermi level it is lowest (0.27) at +0.95 eV."]}, "run_times": {"this_property": ["Our DFT code, r²SCAN single point with density of states (12 atoms, 252 k-points, 1,573-point k-mesh for the density of states): 49 s on 16 vCPUs (AMD EPYC)."]}}